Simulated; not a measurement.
{"defect": "interstitial O", "place": "0.9 Å into the amorphous SiO₂ from interface 3, the second interface of SiO₂ with HfO₂", "stack": "HfO₂/SiO₂ on Si(110)", "series": ["interstitial O in a stack of HfO₂/SiO₂ on Si(110), by its depth at interface 3, the second interface of SiO₂ with HfO₂"], "model": "The clean cell has 290 atoms and is 10.9 × 11.5 Å in the plane. It repeats 15 Å of Si, 5 Å of amorphous SiO₂, 10 Å of amorphous HfO₂ and 5 Å of amorphous SiO₂, with no vacuum. The cell is a periodic stack of 15 Å of Si(110), at its own r²SCAN lattice in the plane, and 10 Å of amorphous HfO₂, of about 8.9 g/cm³, with 5 Å of amorphous SiO₂ between them on each side. The channel's two faces have 20 Si–O and 4 Si–H bonds. The film has just enough oxygen to close every shell. The learned potentials NEP89 and PET-MAD melted the film and cooled it over about 160 ps, with restraints that kept the faces' chosen bonds, the layers and a small dipole, and kept it from crystallising. It was chosen from several such quenches for a clean gap and a weak field in the channel, in r²SCAN. r²SCAN made and undid 24 defects in it, to let it settle, and relaxed its atoms and its period. A real interface has many local structures, and this is only one model.", "method": "Plane-wave PAW DFT in our DFT code, with waves that fade out about a cutoff of 510 eV and end at 561, the one k-point (¼, ¼, ¼) and 0.01 eV of Gaussian smearing. The meta-GGA r²SCAN and the screened hybrid HSE06 each relaxed all the atoms, at a fixed lattice. The learned potential PET-MAD, which knows no charge, relaxed 72 starts near this site and proposed 24 forms. Rough neutral single points, and then the relaxed states' orbitals, suggested which charges could be stable with the Fermi level between about -1.6 and 2.7 eV on HSE06's scale below. No charge past ±4 was tried, nor past ±2 in a cell that differs from the clean one only by an O atom or an added H. r²SCAN relaxed the likeliest forms, and some that were built by rule, with the charge 0, −1 or −2. In each charge that it held, it also relaxed any new form among the lowest two that another learned potential found from those forms and 32 or more distortions. That search had two rounds, whose starts and forms are counted together, repeats included. The second had more and other distortions, and handed up to twice as many forms to r²SCAN. HSE06 relaxed the lowest of them and further starts, with the charge 0, −1 or −2. Each charge's lowest state was then solved again, in every functional, with a free spin and a search for lower electronic states. A charge counts only if it stays at the defect. Its periodic images are removed by this study's own solution of Komsa and Pasquarello's model, with a Gaussian charge and a fitted dipole between layers of calculated permittivity, lined up at the far atoms. As a check, HSE06 relaxed each state again in a cell of twice the area, without that search. A layer's band edges are calculated apart, in the same functional on a k-mesh, and lined up by the potential at its inner atoms. They are the bulk material's, and lack a thin layer's confinement, though a monolayer's are those of the lone sheet. A crystal's have r²SCAN's shift from spin–orbit coupling, which nothing else has, and a glass's lie in the tails of its bands. No energy has vibrations or temperature.", "known_errors": "Against 10 measured levels of dangling bonds at Si and SiC under SiO₂, HSE06 was 0.58 eV off on average (28% of the gap). That failed our check, as it did no better between like cases than predicting no change. On Si its +1/0 levels were on average 0.31 eV too low (28%), and its 0/−1 levels 0.13 eV too high (12%). On SiC those of a C adatom over a second-layer C, which may not be the measured centre, were 2.01 eV too high (62%). Against 46 measured levels of main-group defects in bulk crystals, placed in the middle of such stacks' channels, HSE06 gave a value for 43, and was 0.13 eV off on average (7% of the gap). That missed our marks, but beat predicting no change between like cases. Against 24 measured levels of transition metals placed likewise, HSE06 was 0.18 eV off on average (13% of the gap). That passed our check. Against 9 measured levels in insulators, which are less surely assigned, HSE06 gave a value for 7, and was 0.54 eV off on average (8% of the insulator's calculated gap), mostly too low. That missed our marks, but beat predicting no change between like cases. Against 36 measured valence offsets at insulators, HSE06 was 0.73 eV off on average (36% of their size), mostly too low. That missed our marks, but beat predicting no change between like cases. HSE06's isotropic hyperfine couplings were a median of 22% from 9 measured ones. That missed our marks, but beat predicting no change between like cases. This stack's HSE06 barrier for holes from Si into amorphous SiO₂, as a mean over its interfaces, is 0.91 eV (20%) under the median of 4 laboratories' measurements. This stack's HSE06 barrier for holes from amorphous HfO₂ into amorphous SiO₂, as a mean over its interfaces, is 0.26 eV (25%) under the median of 2 laboratories' measurements. This stack's HSE06 barrier for electrons from the valence edge of Si into amorphous SiO₂, as a mean over its interfaces, is 0.33 eV (8%) under the median of 2 laboratories' measurements. A 4×4 k-mesh moved r²SCAN's formation energies of seven defects by up to 0.03 eV (about 1%) in a stack on Si that is 12 Å wide, and a Si vacancy's by 0.18 eV (about 5%) in one of 11 Å. The search for forms had one round unless the method says two, and it can miss a lower one, above all in a glass. After one round, a harder search put some charge over 0.1 eV lower in r²SCAN in 18 of 70 random defects, by 0.55 eV on average (19% of those formation energies) and up to 1.3. After two, a third round did so in 8 of 50 others, by 0.47 eV on average (23% of those formation energies) and up to 1.0. A state with fewer than two unpaired electrons had our DFT code's light search for lower electronic states, and its standard one lowered none of 180 such states. In 139 defects, VASP's r²SCAN levels on the same structures differed by 0.02 eV on average (0.8% of the first layer's HSE06 gap).", "notes": ["In HSE06's charge −2 the stack has rebonded well beyond the defect, and an atom over 5 Å away has moved by over 1 Å. Its energy and levels include that rearrangement.", "A cell of twice the area moves HSE06's energy of charge −2 by -0.19 eV, so the values aren't converged to better than that.", "In a cell of twice the area, charge −2 relaxed to other bonds, which is part of its change there.", "The defect may have further levels in its own layer's wider gap, since a charge whose orbital lies in the bands of Si can't be kept on it here.", "At a level outside the gap of Si, one of the two charges would in time give its carrier to those bands. It stays at the defect here, since this thin cell's gap is wider or its own atoms hold it."], "conventions": "Edges, levels and orbitals count from each functional's own valence edge of Si, where that layer comes nearest to the defect. A formation energy has the Fermi level there, and exchanges atoms with O₂ molecules. Atoms keep their numbers in the clean stack. The near atoms' places count from the defect's centre, with z across the layers. Each is at its periodic image nearest that, so a bond may cross the cell's edge. An IAO charge is an atom's charge in our DFT code's intrinsic atomic orbitals. A distortion includes any shift of whole layers against each other, which so small a cell can exaggerate.", "band_edges_eV": {"HSE06": {"Si": {"valence": 0.0, "conduction": 1.13}, "amorphous HfO₂": {"valence": -2.59, "conduction": 2.97}, "amorphous SiO₂": {"valence": -3.3, "conduction": 4.18}}, "HISS": {"Si": {"valence": 0.0, "conduction": 1.41}, "amorphous HfO₂": {"valence": -2.96, "conduction": 3.4}, "amorphous SiO₂": {"valence": -3.78, "conduction": 4.77}}, "TASK": {"Si": {"valence": 0.0, "conduction": 1.0}, "amorphous HfO₂": {"valence": -2.34, "conduction": 2.98}, "amorphous SiO₂": {"valence": -3.05, "conduction": 5.45}}, "r²SCAN": {"Si": {"valence": 0.0, "conduction": 0.76}, "amorphous HfO₂": {"valence": -2.1, "conduction": 2.35}, "amorphous SiO₂": {"valence": -2.73, "conduction": 3.63}}, "G₀W₀ from HSE06, in the bulk crystal, on HSE06's scale, with no like correction to the defect's levels": {"known_error": "G₀W₀'s edges aren't shown to be better than the hybrids'. It has no vertex terms or vibrations, its gap of Si is 1.41 eV, or 26% over the 1.12 measured at room temperature, and a start from r²SCAN made seven crystals' gaps 6 to 15% narrower.", "Si": {"valence": -0.55, "conduction": 0.86}}}, "lowest held charges as the Fermi level rises through the gap of Si": {"HSE06": ["−2"], "HISS": ["0", "−2"], "TASK": ["−2"], "r²SCAN": ["−2"]}, "charge_transition_levels": [{"charges": "0/−2", "eV": {"HSE06": -0.18, "HISS": 0.0, "TASK": -0.77, "r²SCAN": -0.63}, "against Si": {"under the valence edge": ["HSE06", "TASK", "r²SCAN"], "in the gap": ["HISS"]}, "in_HSE06": {"both_charges_can_be_the_lowest": true, "mass_weighted_distortion_angstrom_root_u": 26.1, "note": "The two charges differ in their bonds, so the distortion and any relaxation energy include that rebonding, which may have a barrier.", "from the edges of Si, eV": {"over_valence": -0.18, "under_conduction": 1.31}, "from the edges of amorphous HfO₂, eV": {"over_valence": 2.41, "under_conduction": 3.15}, "from the edges of amorphous SiO₂, eV": {"over_valence": 3.12, "under_conduction": 4.36}, "eV in a cell of twice the area": -0.28}}], "charge_states": [{"charge": "0", "formation_energy_eV": {"HSE06": 1.6, "HISS": 1.62, "r²SCAN": 1.45}, "in_HSE06": {"net_spin_moment_mu_B": 0, "atoms": [{"atom": "O291", "bonds_angstrom": {"O139": 1.466, "Si214": 1.659, "Hf198": 2.174}, "bond_angles_degrees": [64.5, 113.7, 138.9], "iao_charge": -0.49}, {"atom": "O139", "bonds_angstrom": {"O291": 1.466, "Hf198": 2.032}, "bond_angles_degrees": [74.9], "iao_charge": -0.43, "iao_charge_in_the_clean_stack": -0.86}, {"atom": "Si214", "bonds_angstrom": {"O138": 1.587, "O261": 1.599, "O162": 1.607, "O291": 1.659}, "bond_angles_degrees": [99.3, 108.7, 108.8, 109.9, 114.4, 115.0], "iao_charge": 1.83, "iao_charge_in_the_clean_stack": 1.81}], "new_bonds_angstrom": {"O139–O291": 1.47, "Hf198–O291": 2.17, "Si214–O291": 1.66}, "broken_bonds_angstrom": {"O139–Si214": 2.62}, "largest_move_of_a_host_atom_angstrom": {"within 5 Å": 0.99, "beyond": 0.22}, "included_correction_for_periodic_images_eV": 0.0, "near_atoms_angstrom": {"O291": [0.0, 0.0, 0.0], "O139": [0.97, 0.04, 1.09], "Si214": [-1.58, -0.07, 0.51], "Hf198": [1.71, -1.32, -0.22], "O162": [-2.31, 0.37, -0.85], "O138": [-1.76, 0.93, 1.73], "O156": [1.77, -0.06, -1.98], "O261": [-1.92, -1.55, 1.0], "O273": [1.1, -2.96, 0.79], "O257": [1.12, -2.47, -1.86], "O143": [-0.48, 3.21, 1.16], "O182": [0.57, 2.88, -1.93], "Si192": [-1.48, 2.46, 2.18], "O158": [-1.26, -0.96, -3.3], "Hf199": [0.76, -1.19, -3.42], "O245": [3.61, -1.25, 0.09], "Hf258": [-2.68, 0.48, -2.73]}}, "change of HSE06's formation energy in a cell of twice the area, eV": 0.0, "higher_forms_without_the_electronic_search": {"r²SCAN": [{"eV_higher": 0.2, "net_spin_moment_mu_B": 0, "new_bonds_angstrom": {"O143–O291": 1.51, "Si192–O291": 1.68, "Hf249–O291": 2.24}, "broken_bonds_angstrom": {"O143–Si192": 2.41}}, {"eV_higher": 0.29, "net_spin_moment_mu_B": 0, "new_bonds_angstrom": {"O143–O291": 1.5, "Hf249–O291": 2.02}}]}}, {"charge": "−2", "formation_energy_eV": {"HSE06": 1.23, "HISS": 1.63, "r²SCAN": 0.2}, "in_HSE06": {"net_spin_moment_mu_B": 0, "atoms": [{"atom": "O291", "bonds_angstrom": {"Si214": 1.784, "Hf249": 1.874}, "bond_angles_degrees": [154.6], "iao_charge": -0.79}, {"atom": "O157", "bonds_angstrom": {"Hf258": 2.023, "Hf255": 2.037, "Hf188": 2.206}, "bond_angles_degrees": [104.7, 112.1, 143.2], "iao_charge": -0.77, "iao_charge_in_the_clean_stack": -0.81}, {"atom": "Hf276", "bonds_angstrom": {"O233": 2.017, "O236": 2.092, "O149": 2.132, "O207": 2.166, "O244": 2.171, "O158": 2.172}, "iao_charge": 1.59, "iao_charge_in_the_clean_stack": 1.57}, {"atom": "Hf195", "bonds_angstrom": {"O190": 2.005, "O183": 2.017, "O207": 2.088, "O132": 2.114, "O149": 2.228, "O123": 2.644}, "iao_charge": 1.6, "iao_charge_in_the_clean_stack": 1.55}, {"atom": "O262", "bonds_angstrom": {"Hf260": 1.98, "Hf185": 2.044, "Hf199": 2.569}, "bond_angles_degrees": [83.8, 124.8, 150.7], "iao_charge": -0.78, "iao_charge_in_the_clean_stack": -0.82}, {"atom": "Hf249", "bonds_angstrom": {"O291": 1.874, "O143": 2.01, "O180": 2.016, "O222": 2.14, "O182": 2.274}, "iao_charge": 1.59, "iao_charge_in_the_clean_stack": 1.67}, {"atom": "O269", "bonds_angstrom": {"Si246": 1.63, "Hf263": 2.024}, "bond_angles_degrees": [133.1], "iao_charge": -0.89, "iao_charge_in_the_clean_stack": -0.88}, {"atom": "Hf259", "bonds_angstrom": {"O182": 1.978, "O124": 2.033, "O222": 2.113, "O166": 2.116, "O191": 2.138, "O128": 2.146}, "iao_charge": 1.49, "iao_charge_in_the_clean_stack": 1.54}], "new_bonds_angstrom": {"O123–Hf195": 2.64, "O132–Hf234": 2.68, "O160–Hf282": 2.33, "Hf178–O204": 2.23, "O193–Hf253": 2.3, "Si214–O291": 1.78, "Hf218–O290": 2.39, "Hf249–O291": 1.87}, "broken_bonds_angstrom": {"O157–Hf276": 3.15, "Hf195–O262": 3.38, "Hf249–O269": 2.92, "Hf259–O290": 3.36}, "largest_move_of_a_host_atom_angstrom": {"within 5 Å": 0.64, "beyond": 1.15}, "localised_orbitals": [{"eV": -1.84, "spin": "both", "filling": 1.0, "share_on_the_near_atoms": 0.76, "largest_shares": {"O291": 0.42, "O162": 0.09}}, {"eV": -1.72, "spin": "both", "filling": 1.0, "share_on_the_near_atoms": 0.83, "largest_shares": {"O291": 0.35, "O139": 0.28, "O261": 0.07}}], "included_correction_for_periodic_images_eV": 0.01, "near_atoms_angstrom": {"O139": [0.36, -0.32, 0.35], "Si214": [-1.14, 0.32, 0.44], "O291": [-0.55, 1.82, -0.32], "Hf198": [1.63, -1.44, -0.48], "O162": [-2.23, 0.21, -0.83], "O261": [-1.84, -1.21, 1.08], "O138": [-1.48, 1.09, 1.87], "O156": [1.69, -0.11, -2.2], "O273": [1.08, -2.99, 0.62], "Hf249": [0.2, 3.53, -0.32], "O257": [1.24, -2.57, -2.19], "O245": [3.46, -1.09, 0.06], "Hf258": [-2.6, 0.44, -2.64], "O158": [-1.28, -1.16, -3.34], "Si192": [-1.42, 2.63, 2.33], "O182": [0.87, 2.87, -2.38], "Hf199": [0.73, -1.25, -3.68], "O143": [-0.42, 3.64, 1.59], "O180": [2.2, 3.68, -0.12], "O191": [-2.03, 2.25, -3.54], "Si246": [1.48, -4.53, 0.67], "O222": [-1.14, 4.58, -1.62], "O157": [-3.93, -1.06, -2.92], "O236": [-1.09, -4.25, -2.65], "Hf259": [-0.52, 3.76, -3.47], "Hf263": [0.92, -4.6, -2.64], "O269": [1.07, -5.26, -0.73], "Hf276": [-1.87, -3.07, -4.19], "O207": [0.26, -3.22, -4.55], "Hf188": [-4.78, -2.86, -1.97], "O262": [-0.41, -1.03, -5.98], "O233": [-3.48, -3.9, -3.31], "Hf260": [1.18, 0.07, -6.42], "O244": [-3.04, -1.8, -5.51], "O124": [0.64, 5.38, -3.85], "O166": [-0.46, 3.64, -5.58], "O128": [-2.21, 4.95, -4.06], "Hf255": [-4.77, -1.01, -4.77], "O149": [-1.54, -4.5, -5.73], "Hf195": [0.59, -4.24, -6.34], "Hf185": [-1.84, -1.6, -7.31], "O183": [2.51, -3.71, -6.66], "O123": [2.28, 5.29, -6.12], "O190": [-0.05, -3.06, -7.83], "O132": [0.05, 5.5, -7.31]}}, "change of HSE06's formation energy in a cell of twice the area, eV": -0.19, "higher_forms_without_the_electronic_search": {"r²SCAN": [{"eV_higher": 0.51, "net_spin_moment_mu_B": 0, "new_bonds_angstrom": {"O135–Hf282": 2.45, "O139–Hf199": 2.23, "O150–Hf238": 2.4, "Hf198–O291": 1.8, "Hf218–O251": 2.66, "Hf238–O240": 2.65, "O262–Hf276": 2.54}, "broken_bonds_angstrom": {"O174–Hf241": 2.92, "Hf199–O207": 3.0}}]}}], "to_add_to_HSE06's_formation_energies_eV": {"with O from amorphous SiO₂ that is in equilibrium with the element Si": 4.29}, "charges_tried_and_not_held": {"HSE06": {"−1": "a hole lay in the stack's own filled states, wholly or in part"}, "r²SCAN": {"−1": "the charge or a change of bonds went elsewhere in the stack"}}, "agreement_of_the_functionals": {"formation_energies_of_one_sign": "2 of 2"}, "run_times": ["r²SCAN relaxation in our DFT code, 2 runs (290 to 291 atoms): 198 to 434 s each on 16 vCPUs (AMD EPYC, AMD EPYC 9755).", "search of the defect's forms with the learned potential PET-MAD, 2 runs (291 atoms): 482 to 728 s each on 16 vCPUs (Intel Xeon).", "r²SCAN single point with a search for lower states in our DFT code (290 atoms): 184 s on 32 vCPUs (AMD EPYC).", "r²SCAN rough single points on the proposed forms in our DFT code, 3 runs (291 atoms): 259 to 359 s each on 16 vCPUs (AMD EPYC 9755, Intel Xeon 6975P-C).", "r²SCAN relaxation in our DFT code, 17 runs (290 to 291 atoms): 15 to 34 s each on one H100.", "relaxations with a learned potential, and not DFT, 3 runs (291 atoms): 10 to 22 s each on one shared H100.", "r²SCAN single point with a search for lower states in our DFT code, 3 runs (291 atoms): 20 to 32 s each on one H100.", "HSE06 relaxation in our DFT code (290 atoms): 464 s on 32 vCPUs (AMD EPYC).", "HSE06 single point with a search for lower states in our DFT code (290 atoms): 86 s on one H200.", "HSE06 relaxation in our DFT code, 7 runs (291 to 581 atoms): 24 to 140 s each on one H100.", "HSE06 single point with a search for lower states in our DFT code, 2 runs (291 atoms): 71 to 72 s each on one H100.", "HISS single point with a search for lower states in our DFT code, 2 runs (291 atoms): 92 to 94 s each on one H100.", "HISS single point with a search for lower states in our DFT code (290 atoms): 100 s on one H200.", "TASK single point with a search for lower states in our DFT code, 2 runs (291 atoms): 20 s each on one H100.", "TASK single point with a search for lower states in our DFT code (290 atoms): 185 s on 32 vCPUs (AMD EPYC)."]}